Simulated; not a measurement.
{"formula": "Ag2PS3", "space_group": "P2_12_12_1", "property": "band gap under pressure", "method": {"name": "r²SCAN, from cells of slightly less and more volume with the shape and atoms relaxed, at 0 K", "program": "dft", "known_error": "In our tests of r²SCAN on nine mostly stiff crystals without moments, the gap's dE/d ln V was on average 1.0 eV from the measured one and its dE/dP 7 meV per GPa, though a soft crystal's error per GPa can be many times that."}, "notes": ["The remaining notes are on the crystal's structure and ground state.", "r²SCAN puts Cu's and Ag's filled d levels too high, so such a compound's gap is typically 0.6 to 1.1 eV too narrow, and can close."], "caution": "Some of these results are doubtful; see the notes after them.", "structure": {"cell": {"a": 6.293, "b": 11.113, "c": 14.146}, "sites": [["Ag", "4a", -0.0275, 0.1884, 0.3877], ["Ag", "4a", 0.0849, 0.1438, 0.6091], ["Ag", "4a", 0.0944, 0.8768, 0.6363], ["Ag", "4a", 0.2108, 0.7934, 0.3769], ["P", "4a", 0.0692, 0.5025, 0.4581], ["P", "4a", 0.1124, 0.4702, 0.2984], ["S", "4a", 0.086, 0.166, 0.0341], ["S", "4a", 0.1056, 0.8628, 0.991], ["S", "4a", 0.139, 0.4868, 0.0156], ["S", "4a", 0.1809, 0.9685, 0.2606], ["S", "4a", 0.2164, 0.3845, 0.7511], ["S", "4a", 0.235, 0.6904, 0.7872]], "relaxed_in": "r²SCAN", "starting_structure": "a measured one from the Crystallography Open Database"}, "values": {"gap_slope_with_pressure_meV_per_GPa": null, "gap_slope_with_log_volume_eV": null, "least_direct_gap_slope_with_log_volume_eV": null, "hydrostatic_bulk_modulus_GPa": 33.7}, "ground_state": {"method": "r²SCAN", "program": "dft", "energy_above_hull_meV_per_atom": 0, "band_gap_eV": 1.88, "magnetic_order": "none"}, "notes_on_the_results": {"notes": ["With 2% less and more volume (steps of 0.02 in ln V), and the shape and atoms relaxed, the pressure changes by +0.74 and −0.61 GPa, which is a bulk modulus of 33.7 GPa. Each 1% of volume changes a by 0.21%, b by 0.21% and c by 0.58%.", "The r²SCAN gap changes by +10 meV when squeezed and by +3 meV when stretched. Those make no single slope. The squeezed side alone gives a dE/d ln V of −0.52 eV and the stretched side 0.15, and neither counts as a result.", "The least direct gap changes by +14 meV when squeezed and by −2 meV when stretched. Those make no single slope. The squeezed side alone gives a dE/d ln V of −0.71 eV and the stretched side −0.08, and neither counts as a result."]}, "run_times": {"this_property": ["r²SCAN relaxation in a fixed cell, 6 runs (48 atoms, 54 k-points): from 72 s (4 steps) to 4.7 min (8 steps) on 16 vCPUs, summing to 16 min.", "r²SCAN single point with band energies, 3 runs (48 atoms): from 47 s (12 k-points, bands at 20 k-points) to 74 s (12 k-points, bands at 41 k-points) on 16 vCPUs (Intel Xeon), summing to 3.1 min.", "Together these used 5.1 vCPU-hours."]}}